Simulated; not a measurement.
{"formula": "CaCo2Si2N", "space_group": "I4/mmm", "property": "magnetic moments under pressure", "method": {"name": "r²SCAN, from cells of slightly less and more volume with the shape and atoms relaxed, at 0 K", "program": "dft", "known_error": "In our tests of r²SCAN on three strongly magnetic metals, the net moment's fall with pressure was within 12% of the measured one in two of them, but three times too small in YFe₂, and in 29 crystals whose d ln m/d ln V was 1 or more, another meta-GGA found no magnetic order in half, and typically differed by a factor of two in the rest."}, "caution": "The crystal's structure or ground state is in some doubt; see the notes after the results.", "structure": {"cell": {"a": 3.711, "c": 11.766}, "sites": [["Ca", "2a", 0, 0, 0], ["Co", "4d", 0, 0.5, 0.25], ["Si", "4e", 0, 0, 0.3533], ["N", "2b", 0, 0, 0.5]], "relaxed_in": "r²SCAN", "starting_structure": "a calculated one, made by putting other elements into a structure from the Materials Project or the Crystallography Open Database and relaxing it with the learned potential PET-OMat"}, "values": {"log_moment_slope_with_log_volume": null, "hydrostatic_bulk_modulus_GPa": 150}, "ground_state": {"method": "r²SCAN", "program": "dft", "energy_above_hull_meV_per_atom": 61, "magnetic_order": "ferromagnetic", "kind_of_order_is_decided_in_this_method": false}, "notes_on_the_results": {"notes": ["With 2% less and more volume (steps of 0.02 in ln V), and the shape and atoms relaxed, in the same magnetic order, the pressure changes by +3.11 and −2.88 GPa, which is a bulk modulus of 150 GPa. Each 1% of volume changes a by 0.38% and c by 0.23%.", "The moments are lost when squeezed, so no slope is given. From the squeezed cell to the stretched one, the integral of the spin density's size is 0.000, 0.107 and 0.135 μB per atom.", "The remaining notes are on the crystal's structure and ground state.", "The magnetic order is undecided, since the lowest states are too close to rank with confidence. DFT often gives a metal weak moments that the real one lacks, so this one's may not be real."]}, "run_times": {"this_property": ["r²SCAN relaxation in a fixed cell, 9 runs (6 atoms, 1,125 k-points, spin-polarised): from 11 s (2 steps) to 20 s (3 steps) on 16 vCPUs (AMD EPYC), summing to 2.2 min."]}}